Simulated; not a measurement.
{"series": "Crystals in Pmma with 2+2+4 In, 2 Ir and 2 X in the primitive cell: Hall coefficients", "what_changes": "the element X, and at times its site or the structure's type", "about": "These values are gathered from the members' own records, and the series may have further members that aren't given here. A pair of members is compared in the methods that have both. The methods disagree on it if two put it in opposite orders, each by more than any stated margin, and it's otherwise too close to tell if one is within that margin. Signs are counted likewise. A percentage is null where the mean size is within the margin. Agreement between methods doesn't show that they're right.", "quantities": [{"quantity": "the mean weak-field Hall coefficient at 295 K, for equal mean free paths, in 1e-10 m³/C", "methods_and_checks": ["Plane-wave PAW DFT, on perfect crystals at zero pressure, some of which may really be disordered, or stable only at another pressure or temperature. The main method is r²SCAN. Every method takes the main one's 0 K lattice. The transport is semiclassical, and the scattering isn't calculated: all states are assumed to have equal paths. The mean is a third of the Hall tensor's trace, and is negative for electrons. Our Hall coefficients missed their lab check, which was fixed beforehand for equal paths. In 15 nonmagnetic compounds at room temperature, two of them silicides and none an aluminide, the main method's differed from the measured ones by a median 59%, with one sign wrong, and 5 of 14 elements' signs were wrong too. For equal times the compounds' differed by 57%, with no sign wrong. With the phonons' own scattering they differed by 39%, with no sign wrong, in the 14 that gave a value. Most of the measurements are of films or were read off figures, and three doubtful ones were left out. Other studies of three of our worst misses, which we looked for only afterwards, differ from those used by up to tenfold and lie nearer to ours, so these figures may overstate our errors up to twofold."], "members": [{"member": "CaIrIn4 (Pmma)", "note": "In HSE06 the program warned of a possible lower state, with a gap or unpaired spins, though true metals can get that warning too. None was searched for.", "r²SCAN": 6.66, "PBEsol": 6.89, "LAK": 6.59, "HSE06": 6.67, "r²SCAN with spin–orbit coupling": 5.85}, {"member": "SrIrIn4 (Pmma)", "note": "In HSE06 the program warned of a possible lower state, with a gap or unpaired spins, though true metals can get that warning too. None was searched for.", "r²SCAN": 7.93, "PBEsol": 8.79, "LAK": 7.58, "HSE06": 7.63, "r²SCAN with spin–orbit coupling": 6.26}, {"member": "BaIrIn4 (Pmma)", "note": "In HSE06 the program warned of a possible lower state, with a gap or unpaired spins, though true metals can get that warning too. None was searched for.", "r²SCAN": 10.7, "PBEsol": 11.3, "LAK": 10.6, "HSE06": 10.4, "r²SCAN with spin–orbit coupling": 11.4}], "agreement": {"margin": 0.05, "all methods": {"on_each_member's_sign": {"agree": 3, "disagree": 0}, "on_each_pair's_order": {"agree": 3, "disagree": 0}}, "PBEsol against r²SCAN": {"on_each_member's_sign": {"agree": 3, "disagree": 0}, "on_each_pair's_order": {"agree": 3, "disagree": 0}, "mean_difference": 0.563, "mean_absolute_difference_as_percent_of_the_mean_size": 6.7, "mean_absolute_difference_in_changes_between_members_as_percent_of_their_mean_size": 15.6}, "LAK against r²SCAN": {"on_each_member's_sign": {"agree": 3, "disagree": 0}, "on_each_pair's_order": {"agree": 3, "disagree": 0}, "mean_difference": -0.173, "mean_absolute_difference_as_percent_of_the_mean_size": 2.1, "mean_absolute_difference_in_changes_between_members_as_percent_of_their_mean_size": 6.9}, "HSE06 against r²SCAN": {"on_each_member's_sign": {"agree": 3, "disagree": 0}, "on_each_pair's_order": {"agree": 3, "disagree": 0}, "mean_difference": -0.197, "mean_absolute_difference_as_percent_of_the_mean_size": 2.4, "mean_absolute_difference_in_changes_between_members_as_percent_of_their_mean_size": 7.7}, "r²SCAN with spin–orbit coupling against r²SCAN": {"on_each_member's_sign": {"agree": 3, "disagree": 0}, "on_each_pair's_order": {"agree": 3, "disagree": 0}, "mean_difference": -0.593, "mean_absolute_difference_as_percent_of_the_mean_size": 12.6, "mean_absolute_difference_in_changes_between_members_as_percent_of_their_mean_size": 58.7}}}, {"quantity": "the mean weak-field Hall coefficient at 295 K, for equal relaxation times, in 1e-10 m³/C", "methods_and_checks": ["Plane-wave PAW DFT, on perfect crystals at zero pressure, some of which may really be disordered, or stable only at another pressure or temperature. The main method is r²SCAN. Every method takes the main one's 0 K lattice. The transport is semiclassical, and the scattering isn't calculated: all states are assumed to have equal times. The mean is a third of the Hall tensor's trace, and is negative for electrons. Our Hall coefficients missed their lab check, which was fixed beforehand for equal paths. In 15 nonmagnetic compounds at room temperature, two of them silicides and none an aluminide, the main method's differed from the measured ones by a median 59%, with one sign wrong, and 5 of 14 elements' signs were wrong too. For equal times the compounds' differed by 57%, with no sign wrong. With the phonons' own scattering they differed by 39%, with no sign wrong, in the 14 that gave a value. Most of the measurements are of films or were read off figures, and three doubtful ones were left out. Other studies of three of our worst misses, which we looked for only afterwards, differ from those used by up to tenfold and lie nearer to ours, so these figures may overstate our errors up to twofold."], "members": [{"member": "CaIrIn4 (Pmma)", "note": "In HSE06 the program warned of a possible lower state, with a gap or unpaired spins, though true metals can get that warning too. None was searched for.", "r²SCAN": 9.37, "PBEsol": 9.15, "LAK": 9.42, "HSE06": 8.85, "r²SCAN with spin–orbit coupling": 11.2}, {"member": "SrIrIn4 (Pmma)", "note": "In HSE06 the program warned of a possible lower state, with a gap or unpaired spins, though true metals can get that warning too. None was searched for.", "r²SCAN": 9.2, "PBEsol": 9.15, "LAK": 9.27, "HSE06": 8.54, "r²SCAN with spin–orbit coupling": 10.7}, {"member": "BaIrIn4 (Pmma)", "note": "In HSE06 the program warned of a possible lower state, with a gap or unpaired spins, though true metals can get that warning too. None was searched for.", "r²SCAN": 11.0, "PBEsol": 11.3, "LAK": 11.0, "HSE06": 10.1, "r²SCAN with spin–orbit coupling": 11.6}], "agreement": {"margin": 0.05, "all methods": {"on_each_member's_sign": {"agree": 3, "disagree": 0}, "on_each_pair's_order": {"agree": 2, "disagree": 0, "too_close_to_tell": 1}}, "PBEsol against r²SCAN": {"on_each_member's_sign": {"agree": 3, "disagree": 0}, "on_each_pair's_order": {"agree": 2, "disagree": 0, "too_close_to_tell": 1}, "mean_difference": 0.01, "mean_absolute_difference_as_percent_of_the_mean_size": 1.9, "mean_absolute_difference_in_changes_between_members_as_percent_of_their_mean_size": 28.9}, "LAK against r²SCAN": {"on_each_member's_sign": {"agree": 3, "disagree": 0}, "on_each_pair's_order": {"agree": 3, "disagree": 0}, "mean_difference": 0.04, "mean_absolute_difference_as_percent_of_the_mean_size": 0.4, "mean_absolute_difference_in_changes_between_members_as_percent_of_their_mean_size": 3.9}, "HSE06 against r²SCAN": {"on_each_member's_sign": {"agree": 3, "disagree": 0}, "on_each_pair's_order": {"agree": 3, "disagree": 0}, "mean_difference": -0.693, "mean_absolute_difference_as_percent_of_the_mean_size": 7.0, "mean_absolute_difference_in_changes_between_members_as_percent_of_their_mean_size": 21.1}, "r²SCAN with spin–orbit coupling against r²SCAN": {"on_each_member's_sign": {"agree": 3, "disagree": 0}, "on_each_pair's_order": {"agree": 3, "disagree": 0}, "mean_difference": 1.31, "mean_absolute_difference_as_percent_of_the_mean_size": 13.3, "mean_absolute_difference_in_changes_between_members_as_percent_of_their_mean_size": 68.3}}}, {"quantity": "the transverse magnetoresistance at 295 K, in 10 T and for a path of 10 nm, in %", "methods_and_checks": ["Plane-wave PAW DFT, on perfect crystals at zero pressure, some of which may really be disordered, or stable only at another pressure or temperature. The main method is r²SCAN. Every method takes the main one's 0 K lattice. The transport is semiclassical, and the scattering isn't calculated: all states are assumed to have equal paths. It's a mean over three axes at right angles, and has no lab check."], "members": [{"member": "CaIrIn4 (Pmma)", "note": "In HSE06 the program warned of a possible lower state, with a gap or unpaired spins, though true metals can get that warning too. None was searched for.", "r²SCAN": 1.3, "PBEsol": 1.3, "LAK": 1.3, "HSE06": 1.2, "r²SCAN with spin–orbit coupling": 1.8}, {"member": "SrIrIn4 (Pmma)", "note": "In HSE06 the program warned of a possible lower state, with a gap or unpaired spins, though true metals can get that warning too. None was searched for.", "r²SCAN": 1.7, "PBEsol": 1.9, "LAK": 1.5, "HSE06": 1.7, "r²SCAN with spin–orbit coupling": 2.0}, {"member": "BaIrIn4 (Pmma)", "note": "In HSE06 the program warned of a possible lower state, with a gap or unpaired spins, though true metals can get that warning too. None was searched for.", "r²SCAN": 2.0, "PBEsol": 2.1, "LAK": 1.9, "HSE06": 2.1, "r²SCAN with spin–orbit coupling": 2.6}], "agreement": {"margin": 0.01, "all methods": {"on_each_member's_sign": {"agree": 3, "disagree": 0}, "on_each_pair's_order": {"agree": 3, "disagree": 0}}, "PBEsol against r²SCAN": {"on_each_member's_sign": {"agree": 3, "disagree": 0}, "on_each_pair's_order": {"agree": 3, "disagree": 0}, "mean_difference": 0.1, "mean_absolute_difference_as_percent_of_the_mean_size": 6.0, "mean_absolute_difference_in_changes_between_members_as_percent_of_their_mean_size": 28.6}, "LAK against r²SCAN": {"on_each_member's_sign": {"agree": 3, "disagree": 0}, "on_each_pair's_order": {"agree": 3, "disagree": 0}, "mean_difference": -0.1, "mean_absolute_difference_as_percent_of_the_mean_size": 6.0, "mean_absolute_difference_in_changes_between_members_as_percent_of_their_mean_size": 28.6}, "HSE06 against r²SCAN": {"on_each_member's_sign": {"agree": 3, "disagree": 0}, "on_each_pair's_order": {"agree": 3, "disagree": 0}, "mean_difference": 0.0, "mean_absolute_difference_as_percent_of_the_mean_size": 4.0, "mean_absolute_difference_in_changes_between_members_as_percent_of_their_mean_size": 28.6}, "r²SCAN with spin–orbit coupling against r²SCAN": {"on_each_member's_sign": {"agree": 3, "disagree": 0}, "on_each_pair's_order": {"agree": 3, "disagree": 0}, "mean_difference": 0.467, "mean_absolute_difference_as_percent_of_the_mean_size": 28.0, "mean_absolute_difference_in_changes_between_members_as_percent_of_their_mean_size": 42.9}}}]}